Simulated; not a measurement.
{"formula": "SrIn3", "space_group": "P6_3/mmc", "property": "core-level binding energy in X-ray photoemission", "of": {"line": "In 3d5/2"}, "method": {"name": "HSE06 without the valence electrons' spin–orbit coupling, with a core electron lifted to the Fermi level on one atom in a supercell of 48 atoms, and the valence electrons relaxed (ΔSCF)", "program": "dft", "known_error": "In our tests without moments, this calculation in HSE06 put 15 measured lines of elements past Ti too low by 0.4 to 2.8 eV, so only differences between one element's crystals should be set against measurements."}, "notes": ["The energies are the calculation's own, with no measured line to set their scale. In the supercell, the DFT code's search for a lower state of the electrons was off. Satellites, vibrations and surfaces are left out.", "The remaining notes are on the crystal's structure and ground state.", "A real form can lie above another if it is made at high pressure or temperature. DFT can also misrank two forms, as r²SCAN puts rutile above anatase, and hcp Co above bcc."], "values": {"binding_energy_from_the_fermi_level_eV": 441.13, "counted_from": "the Fermi level"}, "structure": {"cell": {"a": 7.264, "c": 5.065}, "sites": [["Sr", "2c", "1/3", "2/3", 0.25], ["In", "6h", 0.8518, 0.7036, 0.25]], "relaxed_in": "r²SCAN", "starting_structure": "a calculated one from the Materials Project"}, "ground_state": {"method": "r²SCAN", "program": "dft", "energy_above_hull_meV_per_atom": 57, "magnetic_order": "none"}, "notes_on_the_results": {"notes": ["The same calculation in plain r²SCAN gives 443.46 eV. Part of that difference is the core's own, and alike in all of the element's crystals.", "The energies include −0.06 eV, by which a finer search of the k-points moves their zero in the ground state's own functional.", "The remaining notes are on the crystal's structure and ground state.", "Another structure of this formula, one from Alexandria in space group Cmcm, lies 19 meV per atom below the crystal."]}, "run_times": {"this_property": ["HSE06 single point (8 atoms, 162 k-points): 31 s on 16 vCPUs (AMD EPYC).", "HSE06 ΔSCF core-level binding energy from a ground state and a spin-polarised core-hole run (48 atoms, 3×3×3 k-mesh): 81 min on 32 vCPUs (Intel Xeon).", "r²SCAN single point (8 atoms, 162 k-points): 8 s on 4 vCPUs (AMD EPYC).", "r²SCAN ΔSCF core-level binding energy from a ground state and a spin-polarised core-hole run (48 atoms, 3×3×3 k-mesh): 5.2 min on 16 vCPUs (AMD EPYC).", "Together these used 45 vCPU-hours."]}}